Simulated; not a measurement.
{"material": "amorphous Zn₇₄In₁₃W₁₃ oxide", "nominal_atomic_percent": {"In": 5.59, "O": 56.99, "W": 5.59, "Zn": 31.83}, "how_its_cells_were_made": "The learned potential PET-MAD-S 1.6 cooled 6 melts of about 100 atoms (starting temperature 2200 to 2500 K) at 49 to 56 K/ps, with its pressure corrected to DFT's, to 45% of their starting temperature, and then to 300 K in a few ps. VASP, in r²SCAN+rVV10 without spin, then relaxed each glass's atoms and volume at 0 K. Springs kept the hot anions from pairing. So fast a quench leaves more disorder than a real glass has, and the composition may really crystallise or unmix.", "cells": 6, "density": {"method": "The volume that VASP's r²SCAN+rVV10 gave after the learned potential's quench.", "known_error": "It was 4% from the measured density (root mean square) in 45 oxide glasses and dense films.", "g_per_cm3": 6.11}, "thermal_conductivity": {"method": "Calculated by the harmonic theory of Allen and Feldman, in r²SCAN+rVV10 without spin, by our plane-wave PAW DFT code. That relaxed each cell's atoms again at its volume, to 0.003 eV/Å, and found its force constants by perturbation theory, at 500 eV and Γ. They were interpolated to 4×4×4 wavevectors, with the long-ranged forces of the Born charges. A mode's diffusivity sums its couplings to the others by the heat flux, and we gave that sum's delta function a Gaussian's standard deviation of 0.88 to 0.96 meV, which is four spacings of the lower half of the modes. The modes have Bose–Einstein statistics, and the structure is frozen at every temperature. Anharmonicity, the long free paths of sound waves, any electrons' heat and a film's interfaces are left out.", "known_error": "It usually reads low, and it failed its check on films. For about 55 bulk oxide glasses at room temperature, it gave a median 0.8 of the measured value, and 0.65 to 1.1 for eight in ten. About a quarter of those were measured as diffusivities, which we multiplied by our own heat capacities. For 19 oxide and nitride films the median was 0.8 too, but that range was 0.5 to 1.6, and it predicted the changes between one laboratory's films no better than assuming none. In–Zn and In–Ga–Zn oxides read 0.45 to 0.75, and no oxide of Hf or Zr could be checked. Other temperatures are nearly unchecked, and the cold values can be much lower still, as Si₃N₄'s was at 100 K.", "numerical_tests": "In tests on three to fourteen oxide cells each, other k-points, a higher cutoff or HSE06 moved the value at 300 K by under 2%. Twice the atoms moved Al₂O₃'s by 2%, and SiO₂'s by −1 ± 8%. VASP's force constants, with our own sum, agreed within 3% in two cells.", "at_300_k_w_per_m_k": 0.683, "its_standard_error_over_the_cells": 0.02, "by_cell_at_300_k_w_per_m_k": {"1": 0.753, "2": 0.642, "3": 0.657, "4": 0.663, "5": 0.745, "6": 0.637}, "thermal_diffusivity_at_300_k_mm2_per_s": 0.265, "by_temperature_w_per_m_k": {"100 K": 0.409, "150 K": 0.522, "200 K": 0.597, "250 K": 0.648, "300 K": 0.683, "400 K": 0.725, "500 K": 0.748, "600 K": 0.762}}, "minimum_thermal_conductivity": {"method": "Cahill and Pohl's formula, for comparison, with the speeds of sound from Voigt's averages of VASP's r²SCAN+rVV10 elastic constants. For those a learned potential proposed how the ions follow a strain.", "known_error": "For about 75 oxides and nitrides, the value at 300 K was a median 1.0 times the measured one, and 0.7 to 1.6 for eight in ten. Such cells' Young's moduli average about a fifth under the measured ones, so the speeds are probably a tenth low.", "longitudinal_and_transverse_speeds_km_per_s": [4.75, 2.31], "at_300_k_w_per_m_k": 0.87, "at_high_temperature_w_per_m_k": 0.96}, "thermodynamics": {"method": "Our harmonic sums over the same r²SCAN+rVV10 modes of our DFT code, at constant volume.", "known_error": "They weren't checked against measurements. They leave out anharmonicity, expansion, the glass transition and the configurational entropy.", "heat_capacity_j_per_g_k": {"100 K": 0.204, "150 K": 0.286, "200 K": 0.346, "250 K": 0.39, "300 K": 0.422, "400 K": 0.462, "500 K": 0.485, "600 K": 0.499}, "vibrational_entropy_at_300_k_j_per_k_and_mole_of_atoms": 23.3, "zero_point_energy_mev_per_atom": 61.2}, "vibrations": {"method": "Our sums over the same harmonic r²SCAN+rVV10 modes and Allen–Feldman diffusivities of our DFT code, with the cells pooled. A participation ratio is 1 where all atoms share a mode's energy equally.", "known_error": "They weren't checked against measurements. In four cells of various glasses, VASP's wavenumbers agreed within about 5 cm⁻¹ (root mean square). So small a cell describes the lowest band poorly, and overstates a localised mode's participation ratio.", "columns": ["per cent of the modes", "their mean diffusivity in mm²/s", "per cent of the conductivity at 300 K", "their mean participation ratio at Γ", "per cent of the infrared intensity at Γ, by the Born charges of every cell"], "by_wavenumber_per_cm": {"0 to 50": [2.7, 0.617, 8.0, 0.2, 0.3], "50 to 100": [11.4, 0.372, 20.0, 0.3, 1.4], "100 to 150": [13.2, 0.326, 19.9, 0.34, 2.2], "150 to 200": [9.7, 0.305, 13.3, 0.38, 3.3], "200 to 250": [8.4, 0.254, 9.3, 0.38, 4.0], "250 to 300": [7.0, 0.178, 5.2, 0.33, 6.0], "300 to 350": [6.1, 0.168, 4.0, 0.27, 10.7], "350 to 400": [6.3, 0.18, 4.2, 0.24, 13.5], "400 to 450": [6.0, 0.196, 4.1, 0.23, 12.3], "450 to 500": [5.9, 0.198, 3.7, 0.2, 9.2], "500 to 550": [5.5, 0.19, 3.0, 0.19, 7.5], "550 to 600": [5.3, 0.172, 2.4, 0.16, 6.1], "600 to 650": [3.9, 0.136, 1.3, 0.12, 4.6], "650 to 700": [2.3, 0.116, 0.6, 0.08, 3.5], "700 to 750": [1.4, 0.098, 0.3, 0.07, 3.3], "750 to 800": [1.3, 0.146, 0.3, 0.06, 4.5], "800 to 850": [1.1, 0.102, 0.2, 0.06, 3.3], "850 to 900": [1.3, 0.056, 0.1, 0.05, 2.5], "900 to 950": [0.9, 0.034, 0.0, 0.04, 1.7], "950 to 1000": [0.3, 0.004, 0.0, 0.03, 0.2]}}, "dielectric_response": {"method": "Perturbation theory in r²SCAN+rVV10 by our DFT code, on a shifted 2×2×2 mesh, with the ions' part from the harmonic modes at Γ. One soft mode can dominate that part in a cell, so these are medians over every cell.", "known_error": "These weren't themselves checked against measurements. In 356 oxide cells both constants were a median 2% above those of a method in VASP, whose static constant erred by about 25% against measured oxides. That one was 1.6 to 1.8 times too high for five of nine films with much La or Zr, and only 0.4 to 0.6 of the four highest measured constants, those of Nb₂O₅, SrTa₂O₆, LaLuO₃ and a bismuth borate.", "electronic_dielectric_constant": 4.14, "static_dielectric_constant": 12.9, "mean_born_charges_e": {"In": 3.28, "O": -2.05, "W": 5.38, "Zn": 2.16}}, "run_times": ["r²SCAN+rVV10 relaxation, perturbation theory with a field and Allen–Feldman sums in our DFT code, 6 runs (97 to 103 atoms): 413 to 663 s each on 16 vCPUs (AMD EPYC)."]}